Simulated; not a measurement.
{"formula": "Zr3AuZn3", "space_group": "Imm2", "property": "relaxed structure and formation energy", "method": {"name": "r²SCAN", "program": "our DFT code", "known_error": "On alloys and other crystals with few anions or none in our tests, it missed measured formation enthalpies by 0.05 eV per atom and volumes by 1.5% on average. Its competing phases and elements may have used any of our builds. Put on one zero, their energies agreed within 0.13 meV per atom in nine of ten, but about one magnetic run in fifty ended in another state."}, "notes": ["A learned potential took the relaxation's first steps, and DFT finished it. No distortion of lower symmetry was looked for, except any that an order of spins or orbitals brings, so the crystal may be unstable against one.", "The values with spin–orbit coupling rest on a further run, with no atom moved and the spins started along c. All the others leave it out. In our tests on six compounds, our DFT code and VASP differed by 0.01 eV per atom on average in the coupling's effect on the formation energy.", "The hull is built from a list of measured and predicted phases of these elements, in the same method. Most of those were relaxed by a learned potential and then loosely by DFT, which in a few left the potential's cell as it was.", "In our tests the cohesive energies of 22 transition metals missed by 0.4 eV per atom on average, and a compound carries its elements' errors in proportion.", "The states at the Fermi level are averaged over about 0.1 eV.", "A label such as Zr1 counts that element's sites, in the structure's order.", "The formation energy is relative to ω-Zr (lower in r²SCAN than its usual form), fcc Au and hcp Zn.", "Our list of phases has no other structure of this formula, so none was compared."], "caution": "Some of these results are doubtful; see the notes after them.", "structure": {"cell": {"a": 3.251, "b": 4.276, "c": 18.667}, "sites": [["Zr", "2a", 0, 0, 0], ["Zr", "2a", 0, 0, 0.401], ["Zr", "2b", 0, 0.5, 0.1971], ["Au", "2b", 0, 0.5, 0.7664], ["Zn", "2a", 0, 0, 0.5584], ["Zn", "2a", 0, 0, 0.8452], ["Zn", "2b", 0, 0.5, 0.629]], "relaxed_in": "r²SCAN", "before_relaxation": {"source": "a calculated one from the Alexandria database", "space_group": "Imm2", "cell": {"a": 3.198, "b": 4.337, "c": 18.986}, "sites": [["Zr", "2a", 0, 0, 0], ["Zr", "2a", 0, 0, 0.4052], ["Zr", "2b", 0, 0.5, 0.1986], ["Au", "2b", 0, 0.5, 0.7688], ["Zn", "2a", 0, 0, 0.5604], ["Zn", "2a", 0, 0, 0.8474], ["Zn", "2b", 0, 0.5, 0.6308]]}}, "values": {"formation_energy_eV_per_atom": -0.355, "energy_above_hull_meV_per_atom": 69, "cohesive_energy_eV_per_atom": 3.91, "band_gap_eV": 0.0, "states_at_fermi_level_per_eV_per_atom": 0.63, "unenhanced_sommerfeld_coefficient_mJ_per_K2_per_mol_of_atoms": 1.49, "density_g_per_cm3": 8.53, "volume_Å3_per_atom": 18.53, "magnetic_order": "ferromagnetic", "kind_of_order_is_decided_in_this_method": false, "net_moment_μB_per_formula_unit": 1.48, "formation_energy_with_spin_orbit_eV_per_atom": -0.369, "band_gap_with_spin_orbit_eV": 0.0, "states_at_fermi_level_with_spin_orbit_per_eV_per_atom": 0.64, "dimensions_of_bonding": 3, "is_polar": true, "nearest_neighbours_Å": {"Zn–Zn": 2.51, "Au–Zn": 2.56, "Zr–Zn": 2.88}, "neighbours": {"Zr1": "7 Zn (1 at 2.89, 4 at 2.90 and 2 at 2.91 Å) and 6 Zr (2 at 3.25 and 4 at 3.26 Å)", "Zr2": "5 Zn (4 at 2.88 and 1 at 2.94 Å), 2 Au at 2.99 Å and 6 Zr (2 at 3.25 and 4 at 3.26 Å)", "Zr3": "8 Zn (4 at 2.97, 2 at 3.06 and 2 at 3.21 Å), 4 Au at 2.98 Å and 2 Zr at 3.25 Å", "Au": "3 Zn (1 at 2.56 and 2 at 2.59 Å), 6 Zr (4 at 2.98 and 2 at 2.99 Å) and 2 Au at 3.25 Å", "Zn1": "4 Zn (2 at 2.51 and 2 at 3.25 Å, the nearest two 117° apart) and 7 Zr (4 at 2.90, 1 at 2.94 and 2 at 3.06 Å)", "Zn2": "2 Au at 2.59 Å (111° apart), 7 Zr (4 at 2.88, 1 at 2.89 and 2 at 3.21 Å) and 2 Zn at 3.25 Å", "Zn3": "4 Zn (2 at 2.51 and 2 at 3.25 Å), 1 Au at 2.56 Å and 6 Zr (2 at 2.91 and 4 at 2.97 Å)"}, "lowest_mixture_of_other_formulas": [{"formula": "ZrZn2", "space_group": "Fd-3m", "share_of_atoms": 0.429, "formation_energy_eV_per_atom": -0.374, "structure_is_from": "the Materials Project"}, {"formula": "ZrAu", "space_group": "P4/nmm", "share_of_atoms": 0.286, "formation_energy_eV_per_atom": -0.599, "structure_is_by_analogy": true}, {"formula": "ZrZn", "space_group": "Pm-3m", "share_of_atoms": 0.286, "formation_energy_eV_per_atom": -0.322, "structure_is_from": "the Materials Project"}], "energy_above_that_mixture_meV_per_atom": 69}, "notes_on_the_results": {"notes": ["The magnetic order is undecided, since the lowest states are too close to rank with confidence. DFT often gives a metal weak moments that the real one lacks, so this one's may not be real."]}, "run_times": {"relaxation_and_ground_state": ["The learned potential PET-MAD, first guess at the structure, which DFT may not use (7 atoms): 10 s on 4 vCPUs (AMD EPYC).", "Our DFT code, r²SCAN single point, 9 runs (7 atoms): from 11 s (336 k-points, light settings) to 52 s (336 k-points, spin-polarised, light settings) on 4 vCPUs, summing to 4.7 min.", "Our DFT code, r²SCAN single point, 13 runs (spin-polarised): from 19 s (14 atoms, 168 k-points, light settings) to 86 s (14 atoms, 144 k-points, light settings) on 16 vCPUs, summing to 8.7 min.", "Our DFT code, r²SCAN relaxation, 2 runs (spin-polarised): 22 s (7 atoms, 288 k-points, 5 steps) and 59 s (14 atoms, 360 k-points, 4 steps) on 16 vCPUs (AMD EPYC).", "Our DFT code, r²SCAN single point, 4 runs (14 atoms, 162 k-points, spin-polarised, light settings): 2.0 to 3.5 min each on 16 vCPUs (AMD EPYC), summing to 10 min.", "Our DFT code, r²SCAN single point with band energies (7 atoms, 720 k-points, bands at 282 k-points, spin-polarised): 31 s on 16 vCPUs (AMD EPYC).", "Our DFT code, r²SCAN single point with density of states (7 atoms, 200 k-points, 1,600-point k-mesh for the density of states, spin-polarised): 26 s on 16 vCPUs (AMD EPYC).", "Our DFT code, r²SCAN+SOC single point with density of states (7 atoms, 200 k-points, 1,600-point k-mesh for the density of states): 53 s on 16 vCPUs (AMD EPYC).", "Together these used 6.3 vCPU-hours."]}}